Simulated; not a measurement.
{"formula": "Cs2ReCl5F", "space_group": "I4mm", "property": "a calculation that gave no result", "of": {"calculation": "magnetocrystalline anisotropy", "settings": {"functional": "r2SCAN", "self-consistent": false}}, "method": {"name": "magnetocrystalline anisotropy, for the crystal as relaxed in r²SCAN+rVV10", "program": "dft"}, "notes": ["The remaining notes are on the crystal's structure and ground state.", "Without a U, the gap in r²SCAN+rVV10 of a compound with moments on an open d shell can be several times too narrow.", "With spin–orbit coupling a gap in r²SCAN+rVV10 is usually too narrow, so it needn't be nearer the real one than the gap without.", "The magnetic orders were compared without spin–orbit coupling, which is strong on Re, and can change which is lowest.", "r²SCAN+rVV10 can choose the wrong magnetic order, or give one to a crystal that really has none."], "structure": {"cell": {"a": 7.069, "c": 10.222}, "sites": [["Cs", "4b", 0, 0.5, 0], ["Re", "2a", 0, 0, 0.2479], ["Cl", "2a", 0, 0, 0.0164], ["Cl", "8c", 0.2367, 0.2367, 0.2514], ["F", "2a", 0, 0, 0.4389]], "relaxed_in": "r²SCAN+rVV10", "starting_structure": "a calculated one from the Alexandria database"}, "ground_state": {"method": "r²SCAN+rVV10", "program": "dft", "energy_above_hull_meV_per_atom": 19, "magnetic_order": "antiferromagnetic"}, "notes_on_the_results": {"notes": ["The anisotropy is not settled, since the spins' response to spin–orbit coupling could not be solved in second variation. Self-consistent runs, which don't need that response, weren't made."]}, "run_times": {"this_calculation": ["r²SCAN single point with force-theorem magnetic anisotropy, stopped by an error (18 atoms, 32 k-points, spin-polarised): 2.0 min on 16 vCPUs (Intel Xeon).", "r²SCAN single point (18 atoms, 32 k-points, spin-polarised): 95 s on 4 vCPUs (Intel Xeon).", "pymatgen, Ewald sums of magnetic dipoles: 1 s on 4 vCPUs (Intel Xeon).", "Together these used 38 vCPU-minutes."]}}